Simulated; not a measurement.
{"material": "amorphous Ta₀.₆Ge₀.₄O₂.₃ on 4H-SiC", "family": "amorphous insulators on GaN and silicon carbide", "design": {"channel": "4H-SiC", "host": "Ta", "guest": "Ge", "share": 0.4, "nitrogen": 0}, "what": "one periodic stack of amorphous Ta₀.₆Ge₀.₄O₂.₃ and 4H-SiC(0001), with two interfaces", "formula": "Ta18C120Ge12H24O81Si120", "method": "Quenched from the melt with the learned potential PET-MAD, and partly relaxed in r²SCAN with the channel's inner planes held. The barriers use this stack's line-up, HSE06 edges for the channel, and dielectric-dependent PBE0 edges for the vibrating glass. The channel is two mirrored halves, whose backs are capped with hydrogen and face each other across a gap.", "check_against_measurements": {"summary": "Barriers for holes were compared with 18 photoemission values from three groups, mostly of simple oxides on GaN. A change of insulator within one group's values was 0.63 eV off, against 1.03 eV for predicting no change, but among the metal oxides alone it was hardly better than predicting no change. Barriers for electrons failed the same check (1.6 eV off, no better than no change), and oxynitrides, the interface's own dipole and the other properties are unchecked.", "properties": {"barrier for holes": {"bar": "missed, with an error in a change of 0.63 eV, where 0.5 was allowed and predicting no change gives 1.03", "least_change_taken_as_resolved": "0.65 eV"}}, "failed": {"barrier for electrons": "an error in a change of 1.63 eV, against a bar of 0.50 and 1.60 for predicting no change"}}, "known_limit": "Against 12 measured cases on GaN and SiC, ten of this method's conduction edges were within about 0.8 eV, as often high as low. MgO's was about 3 eV too low, and that of an oxide of Al and Ti 1.5 eV too high. So a change in the barrier for electrons between insulators was no better than predicting none.", "caveats": ["By our own rule, a cell is partly crystallised if its cations' strongest Bragg peak is over half a perfect crystal's. Glassy ones have 0.15 to 0.4 of it, and some lie between.", "The hybrid's gaps of these glasses can miss those of real films by about 2 eV either way. Silica's is 9.9 eV against a measured 8.9 (Afanas'ev and Stesmans, 2000), and MgO's barriers on GaN are 2.3 eV for holes and 0.1 for electrons, against a measured 1.2 and 2.8 (Supardan and colleagues, 2019)."], "quench_ps": 13.8, "partly_crystallised": false, "strongest_bragg_peak_of_the_cations": 0.217, "barriers_ev": {"electrons": 1.279, "holes": 1.842}, "r2scan_gap_at_one_k_point_ev": 2.565, "largest_force_left_ev_angstrom": 0.498, "structure_from_learned_potential": {"lattice_angstrom": [[9.228, 5.328, 0.0], [-9.228, 5.328, 0.0], [0.0, 0.0, 45.272]], "sites_fractional": [["Si", 0.0047, 0.5002, 0.6057], ["Si", 0.1614, 0.8303, 0.6063], ["Si", 1.0, 0.0028, 0.6043], ["Si", 0.1673, 0.3369, 0.6061], ["Si", 0.3344, 0.6707, 0.6055], ["Si", 0.3364, 0.1678, 0.6057], ["Si", 0.5005, 0.5014, 0.6052], ["Si", 0.6676, 0.8341, 0.6037], ["Si", 0.4981, 0.9984, 0.605], ["Si", 0.6646, 0.3312, 0.6054], ["Si", 0.8329, 0.6667, 0.6044], ["Si", 0.8331, 0.1679, 0.6039], ["C", 0.1672, 0.6688, 0.5914], ["C", 0.3298, 0.9972, 0.5922], ["C", 0.169, 0.1695, 0.5927], ["C", 0.3338, 0.5029, 0.5919], ["C", 0.5005, 0.834, 0.5913], ["C", 0.5004, 0.3346, 0.5913], ["C", 0.6669, 0.667, 0.5911], ["C", 0.8338, 0.0014, 0.5902], ["C", 0.6649, 0.1654, 0.5914], ["C", 0.8345, 0.4986, 0.5925], ["C", 0.9999, 0.8349, 0.5916], ["C", 0.0003, 0.3333, 0.5912], ["Si", 0.1668, 0.6672, 0.5498], ["Si", 0.3322, 0.9991, 0.55], ["Si", 0.1673, 0.1675, 0.5501], ["Si", 0.3332, 0.5005, 0.55], ["Si", 0.4998, 0.8333, 0.5495], ["Si", 0.5, 0.3336, 0.5497], ["Si", 0.6666, 0.6665, 0.5495], ["Si", 0.8334, 0.0003, 0.5491], ["Si", 0.6662, 0.1664, 0.5496], ["Si", 0.8335, 0.4994, 0.5501], ["Si", 0.0004, 0.8337, 0.5497], ["Si", 0.0002, 0.3335, 0.5496], ["C", 0.1667, 0.5, 0.5359], ["C", 0.3333, 0.8333, 0.5359], ["C", 0.1667, 1.0, 0.5359], ["C", 0.3333, 0.3333, 0.5359], ["C", 0.5, 0.6667, 0.5359], ["C", 0.5, 0.1667, 0.5359], ["C", 0.6667, 0.5, 0.5359], ["C", 0.8333, 0.8333, 0.5359], ["C", 0.6667, 1.0, 0.5359], ["C", 0.8333, 0.3333, 0.5359], ["C", 0.0, 0.6667, 0.5359], ["C", 0.0, 0.1667, 0.5359], ["Si", 0.1667, 0.5, 0.4941], ["Si", 0.3333, 0.8333, 0.4941], ["Si", 0.1667, 1.0, 0.4941], ["Si", 0.3333, 0.3333, 0.4941], ["Si", 0.5, 0.6667, 0.4941], ["Si", 0.5, 0.1667, 0.4941], ["Si", 0.6667, 0.5, 0.4941], ["Si", 0.8333, 0.8333, 0.4941], ["Si", 0.6667, 1.0, 0.4941], ["Si", 0.8333, 0.3333, 0.4941], ["Si", 0.0, 0.6667, 0.4941], ["Si", 0.0, 0.1667, 0.4941], ["C", 0.1667, 0.6667, 0.4802], ["C", 0.3333, 0.0, 0.4802], ["C", 0.1667, 0.1667, 0.4802], ["C", 0.3333, 0.5, 0.4802], ["C", 0.5, 0.8333, 0.4802], ["C", 0.5, 0.3333, 0.4802], ["C", 0.6667, 0.6667, 0.4802], ["C", 0.8333, 0.0, 0.4802], ["C", 0.6667, 0.1667, 0.4802], ["C", 0.8333, 0.5, 0.4802], ["C", 0.0, 0.8333, 0.4802], ["C", 0.0, 0.3333, 0.4802], ["Si", 0.1667, 0.6667, 0.4385], ["Si", 0.3333, 0.0, 0.4385], ["Si", 0.1667, 0.1667, 0.4385], ["Si", 0.3333, 0.5, 0.4385], ["Si", 0.5, 0.8333, 0.4385], ["Si", 0.5, 0.3333, 0.4385], ["Si", 0.6667, 0.6667, 0.4385], ["Si", 0.8333, 0.0, 0.4385], ["Si", 0.6667, 0.1667, 0.4385], ["Si", 0.8333, 0.5, 0.4385], ["Si", 0.0, 0.8333, 0.4385], ["Si", 0.0, 0.3333, 0.4385], ["C", 1.0, 0.5, 0.4247], ["C", 0.1667, 0.8333, 0.4247], ["C", 0.0, 0.0, 0.4247], ["C", 0.1667, 0.3333, 0.4247], ["C", 0.3333, 0.6667, 0.4247], ["C", 0.3333, 0.1667, 0.4247], ["C", 0.5, 0.5, 0.4247], ["C", 0.6667, 0.8333, 0.4247], ["C", 0.5, 1.0, 0.4247], ["C", 0.6667, 0.3333, 0.4247], ["C", 0.8333, 0.6667, 0.4247], ["C", 0.8333, 0.1667, 0.4247], ["Si", 1.0, 0.5, 0.3829], ["Si", 0.1667, 0.8333, 0.3829], ["Si", 0.0, 0.0, 0.3829], ["Si", 0.1667, 0.3333, 0.3829], ["Si", 0.3333, 0.6667, 0.3829], ["Si", 0.3333, 0.1667, 0.3829], ["Si", 0.5, 0.5, 0.3829], ["Si", 0.6667, 0.8333, 0.3829], ["Si", 0.5, 1.0, 0.3829], ["Si", 0.6667, 0.3333, 0.3829], ["Si", 0.8333, 0.6667, 0.3829], ["Si", 0.8333, 0.1667, 0.3829], ["C", 0.1667, 0.6667, 0.3689], ["C", 0.3333, 0.0, 0.3689], ["C", 0.1667, 0.1667, 0.3689], ["C", 0.3333, 0.5, 0.3689], ["C", 0.5, 0.8333, 0.3689], ["C", 0.5, 0.3333, 0.3689], ["C", 0.6667, 0.6667, 0.3689], ["C", 0.8333, 0.0, 0.3689], ["C", 0.6667, 0.1667, 0.3689], ["C", 0.8333, 0.5, 0.3689], ["C", 0.0, 0.8333, 0.3689], ["C", 0.0, 0.3333, 0.3689], ["H", 0.1667, 0.6667, 0.3453], ["H", 0.3333, 0.0, 0.3453], ["H", 0.1667, 0.1667, 0.3453], ["H", 0.3333, 0.5, 0.3453], ["H", 0.5, 0.8333, 0.3453], ["H", 0.5, 0.3333, 0.3453], ["H", 0.6667, 0.6667, 0.3453], ["H", 0.8333, 0.0, 0.3453], ["H", 0.6667, 0.1667, 0.3453], ["H", 0.8333, 0.5, 0.3453], ["H", 0.0, 0.8333, 0.3453], ["H", 0.0, 0.3333, 0.3453], ["Si", 0.9989, 0.5008, 0.0009], ["Si", 0.1651, 0.8356, 0.9998], ["Si", 0.001, 0.0025, 0.0006], ["Si", 0.163, 0.3354, 0.0007], ["Si", 0.3325, 0.6726, 0.9974], ["Si", 0.336, 0.1685, 0.9995], ["Si", 0.4941, 0.4948, 0.9973], ["Si", 0.6672, 0.8401, 0.9987], ["Si", 0.5009, 0.0041, 0.0012], ["Si", 0.6675, 0.3343, 0.0018], ["Si", 0.8361, 0.6718, 0.9986], ["Si", 0.8308, 0.1672, 0.002], ["C", 0.1664, 0.6687, 0.0131], ["C", 0.3322, 0.0012, 0.0137], ["C", 0.1687, 0.1699, 0.0135], ["C", 0.3329, 0.504, 0.0122], ["C", 0.4992, 0.8348, 0.0135], ["C", 0.5, 0.335, 0.0138], ["C", 0.6639, 0.6671, 0.0106], ["C", 0.834, 0.0017, 0.0142], ["C", 0.6662, 0.1685, 0.0158], ["C", 0.8336, 0.5045, 0.0139], ["C", 0.9996, 0.8353, 0.0146], ["C", 0.9976, 0.3342, 0.015], ["Si", 0.167, 0.6672, 0.0552], ["Si", 0.3329, 0.0002, 0.0555], ["Si", 0.1672, 0.1671, 0.0554], ["Si", 0.3338, 0.5014, 0.0548], ["Si", 0.4996, 0.833, 0.0552], ["Si", 0.4997, 0.3338, 0.0555], ["Si", 0.6659, 0.6665, 0.0543], ["Si", 0.8332, 0.9999, 0.0558], ["Si", 0.6664, 0.1668, 0.0565], ["Si", 0.8336, 0.5013, 0.0556], ["Si", 0.9998, 0.8333, 0.0557], ["Si", 0.9995, 0.3334, 0.0562], ["C", 0.1667, 0.5, 0.0694], ["C", 0.3333, 0.8333, 0.0694], ["C", 0.1667, 1.0, 0.0694], ["C", 0.3333, 0.3333, 0.0694], ["C", 0.5, 0.6667, 0.0694], ["C", 0.5, 0.1667, 0.0694], ["C", 0.6667, 0.5, 0.0694], ["C", 0.8333, 0.8333, 0.0694], ["C", 0.6667, 1.0, 0.0694], ["C", 0.8333, 0.3333, 0.0694], ["C", 0.0, 0.6667, 0.0694], ["C", 0.0, 0.1667, 0.0694], ["Si", 0.1667, 0.5, 0.1112], ["Si", 0.3333, 0.8333, 0.1112], ["Si", 0.1667, 1.0, 0.1112], ["Si", 0.3333, 0.3333, 0.1112], ["Si", 0.5, 0.6667, 0.1112], ["Si", 0.5, 0.1667, 0.1112], ["Si", 0.6667, 0.5, 0.1112], ["Si", 0.8333, 0.8333, 0.1112], ["Si", 0.6667, 1.0, 0.1112], ["Si", 0.8333, 0.3333, 0.1112], ["Si", 0.0, 0.6667, 0.1112], ["Si", 0.0, 0.1667, 0.1112], ["C", 0.1667, 0.6667, 0.1252], ["C", 0.3333, 0.0, 0.1252], ["C", 0.1667, 0.1667, 0.1252], ["C", 0.3333, 0.5, 0.1252], ["C", 0.5, 0.8333, 0.1252], ["C", 0.5, 0.3333, 0.1252], ["C", 0.6667, 0.6667, 0.1252], ["C", 0.8333, 0.0, 0.1252], ["C", 0.6667, 0.1667, 0.1252], ["C", 0.8333, 0.5, 0.1252], ["C", 0.0, 0.8333, 0.1252], ["C", 0.0, 0.3333, 0.1252], ["Si", 0.1667, 0.6667, 0.1669], ["Si", 0.3333, 0.0, 0.1669], ["Si", 0.1667, 0.1667, 0.1669], ["Si", 0.3333, 0.5, 0.1669], ["Si", 0.5, 0.8333, 0.1669], ["Si", 0.5, 0.3333, 0.1669], ["Si", 0.6667, 0.6667, 0.1669], ["Si", 0.8333, 0.0, 0.1669], ["Si", 0.6667, 0.1667, 0.1669], ["Si", 0.8333, 0.5, 0.1669], ["Si", 0.0, 0.8333, 0.1669], ["Si", 0.0, 0.3333, 0.1669], ["C", 1.0, 0.5, 0.1806], ["C", 0.1667, 0.8333, 0.1806], ["C", 0.0, 0.0, 0.1806], ["C", 0.1667, 0.3333, 0.1806], ["C", 0.3333, 0.6667, 0.1806], ["C", 0.3333, 0.1667, 0.1806], ["C", 0.5, 0.5, 0.1806], ["C", 0.6667, 0.8333, 0.1806], ["C", 0.5, 1.0, 0.1806], ["C", 0.6667, 0.3333, 0.1806], ["C", 0.8333, 0.6667, 0.1806], ["C", 0.8333, 0.1667, 0.1806], ["Si", 1.0, 0.5, 0.2225], ["Si", 0.1667, 0.8333, 0.2225], ["Si", 0.0, 0.0, 0.2225], ["Si", 0.1667, 0.3333, 0.2225], ["Si", 0.3333, 0.6667, 0.2225], ["Si", 0.3333, 0.1667, 0.2225], ["Si", 0.5, 0.5, 0.2225], ["Si", 0.6667, 0.8333, 0.2225], ["Si", 0.5, 1.0, 0.2225], ["Si", 0.6667, 0.3333, 0.2225], ["Si", 0.8333, 0.6667, 0.2225], ["Si", 0.8333, 0.1667, 0.2225], ["C", 0.1667, 0.6667, 0.2364], ["C", 0.3333, 0.0, 0.2364], ["C", 0.1667, 0.1667, 0.2364], ["C", 0.3333, 0.5, 0.2364], ["C", 0.5, 0.8333, 0.2364], ["C", 0.5, 0.3333, 0.2364], ["C", 0.6667, 0.6667, 0.2364], ["C", 0.8333, 0.0, 0.2364], ["C", 0.6667, 0.1667, 0.2364], ["C", 0.8333, 0.5, 0.2364], ["C", 0.0, 0.8333, 0.2364], ["C", 0.0, 0.3333, 0.2364], ["H", 0.1667, 0.6667, 0.26], ["H", 0.3333, 0.0, 0.26], ["H", 0.1667, 0.1667, 0.26], ["H", 0.3333, 0.5, 0.26], ["H", 0.5, 0.8333, 0.26], ["H", 0.5, 0.3333, 0.26], ["H", 0.6667, 0.6667, 0.26], ["H", 0.8333, 0.0, 0.26], ["H", 0.6667, 0.1667, 0.26], ["H", 0.8333, 0.5, 0.26], ["H", 0.0, 0.8333, 0.26], ["H", 0.0, 0.3333, 0.26], ["O", 0.9163, 0.5693, 0.6879], ["O", 0.1765, 0.7078, 0.9019], ["Ge", 0.1327, 0.3716, 0.8415], ["Ta", 0.8854, 0.1873, 0.779], ["O", 0.713, 0.3607, 0.7971], ["Ge", 0.6584, 0.2519, 0.8299], ["O", 0.3206, 0.5482, 0.8163], ["O", 0.8807, 0.6156, 0.8702], ["O", 0.2238, 0.1824, 0.7244], ["O", 0.5968, 0.593, 0.8785], ["O", 0.7878, 0.9599, 0.7933], ["Ta", 0.9216, 0.4707, 0.7237], ["O", 0.1974, 0.9034, 0.7925], ["O", 0.8327, 0.1581, 0.6407], ["O", 0.9275, 0.3546, 0.7561], ["O", 0.9855, 0.4834, 0.9648], ["O", 0.1686, 0.3553, 0.6419], ["O", 0.3561, 0.1694, 0.6414], ["O", 0.3498, 0.1699, 0.9634], ["Ta", 0.7289, 0.7598, 0.7817], ["O", 0.3547, 0.0063, 0.6875], ["O", 0.9841, 0.3239, 0.9155], ["O", 0.7077, 0.1505, 0.9183], ["O", 0.2249, 0.1551, 0.8015], ["O", 0.228, 0.2382, 0.9187], ["Ge", 0.831, 0.0042, 0.654], ["O", 0.2125, 0.1003, 0.8613], ["Ge", 0.665, 0.0354, 0.7117], ["Ta", 0.0267, 0.0142, 0.8811], ["Ta", 0.2672, 0.0414, 0.8266], ["O", 0.0034, 0.9951, 0.9645], ["O", 0.4677, 0.1266, 0.8279], ["O", 0.8362, 0.6715, 0.6403], ["Ge", 0.3457, 0.6082, 0.779], ["O", 0.957, 0.8433, 0.6896], ["O", 0.9168, 0.9019, 0.8532], ["O", 0.8845, 0.0364, 0.9057], ["Ta", 0.3641, 0.8472, 0.6736], ["Ta", 0.6811, 0.4767, 0.883], ["O", 0.0286, 0.8776, 0.91], ["O", 0.0211, 0.6089, 0.8196], ["O", 0.2993, 0.3994, 0.8574], ["Ta", 0.4538, 0.5948, 0.8518], ["O", 0.5096, 0.5101, 0.6408], ["Ge", 0.1499, 0.3446, 0.9275], ["Ge", 0.0096, 0.8493, 0.9473], ["O", 0.7158, 0.1329, 0.81], ["O", 0.6874, 0.9938, 0.8634], ["Ta", 0.5025, 0.195, 0.6702], ["O", 0.6201, 0.7273, 0.8246], ["Ta", 0.2315, 0.241, 0.7605], ["O", 0.1444, 0.8147, 0.6442], ["O", 0.6444, 0.6502, 0.6948], ["O", 0.5123, 0.871, 0.6997], ["Ta", 0.3349, 0.705, 0.9179], ["Ta", 0.1656, 0.4924, 0.6704], ["Ge", 0.7949, 0.8076, 0.7058], ["O", 0.8138, 0.1639, 0.9658], ["Ta", 0.6199, 0.3838, 0.765], ["O", 0.4998, 0.3481, 0.6898], ["Ge", 0.9749, 0.7204, 0.666], ["O", 0.3261, 0.6883, 0.9613], ["O", 0.4318, 0.2491, 0.7634], ["O", 0.4036, 0.6995, 0.8749], ["O", 0.292, 0.5111, 0.9166], ["O", 0.8568, 0.6905, 0.9622], ["O", 0.4861, 0.9912, 0.6413], ["O", 0.3367, 0.505, 0.6882], ["O", 0.8048, 0.451, 0.913], ["O", 0.0241, 0.3017, 0.8094], ["O", 0.7769, 0.2755, 0.86], ["Ge", 0.4018, 0.3101, 0.9375], ["O", 0.0163, 0.2065, 0.8639], ["O", 0.4739, 0.4671, 0.9611], ["O", 0.2176, 0.6631, 0.7731], ["O", 0.2094, 0.6808, 0.6896], ["O", 0.7248, 0.0817, 0.7466], ["O", 0.5257, 0.3439, 0.9098], ["O", 0.5112, 0.0163, 0.9656], ["O", 0.6179, 0.5513, 0.7705], ["O", 0.5259, 0.7325, 0.771], ["O", 0.3344, 0.6845, 0.642], ["O", 0.9863, 0.0055, 0.6409], ["O", 0.026, 0.3953, 0.6992], ["O", 0.6494, 0.1651, 0.6912], ["Ta", 0.0724, 0.712, 0.785], ["Ta", 0.0701, 0.6605, 0.8618], ["O", 0.6787, 0.8481, 0.6402], ["O", 0.032, 0.5057, 0.6413], ["O", 0.9916, 0.6388, 0.7451], ["O", 0.1555, 0.8391, 0.9636], ["O", 0.6153, 0.3821, 0.848], ["Ta", 0.6346, 0.9264, 0.8242], ["Ge", 0.6388, 0.9957, 0.9445], ["Ge", 0.4932, 0.5039, 0.679], ["O", 0.5165, 0.8747, 0.9179], ["O", 0.6476, 0.3092, 0.6412], ["O", 0.7946, 0.8304, 0.7426], ["O", 0.1003, 0.4969, 0.8603], ["O", 0.89, 0.7389, 0.7891], ["Ta", 0.8315, 0.345, 0.9409], ["O", 0.6735, 0.8666, 0.9628], ["O", 0.6821, 0.334, 0.9658], ["O", 0.0185, 0.1491, 0.7623], ["Ta", 0.8316, 0.1564, 0.8839], ["O", 0.7966, 0.9797, 0.6928], ["O", 0.1454, 0.3334, 0.9655], ["O", 0.451, 0.8633, 0.8191], ["O", 0.7199, 0.3912, 0.7299], ["O", 0.1825, 0.8502, 0.8492], ["O", 0.2913, 0.4423, 0.7597]]}, "structure_after_r2scan": {"lattice_angstrom": [[9.228, 5.328, 0.0], [-9.228, 5.328, 0.0], [0.0, 0.0, 45.272]], "sites_fractional": [["Si", 0.0059, 0.5004, 0.6058], ["Si", 0.1634, 0.8305, 0.606], ["Si", 0.0015, 0.0025, 0.6041], ["Si", 0.1685, 0.3362, 0.6058], ["Si", 0.3357, 0.6704, 0.6052], ["Si", 0.3379, 0.168, 0.606], ["Si", 0.5026, 0.5017, 0.6055], ["Si", 0.6685, 0.8335, 0.6038], ["Si", 0.4999, 0.9987, 0.605], ["Si", 0.6662, 0.3314, 0.6055], ["Si", 0.834, 0.666, 0.6045], ["Si", 0.8341, 0.1676, 0.6041], ["C", 0.1684, 0.6685, 0.5913], ["C", 0.3316, 0.9978, 0.5922], ["C", 0.1706, 0.1692, 0.5926], ["C", 0.3355, 0.5025, 0.592], ["C", 0.5018, 0.834, 0.5913], ["C", 0.5017, 0.3348, 0.5915], ["C", 0.6681, 0.6668, 0.5912], ["C", 0.8346, 0.0011, 0.5902], ["C", 0.6664, 0.1657, 0.5914], ["C", 0.8356, 0.4985, 0.5925], ["C", 0.0009, 0.8345, 0.5915], ["C", 0.001, 0.3331, 0.5913], ["Si", 0.1669, 0.6671, 0.5498], ["Si", 0.3325, 0.9991, 0.5501], ["Si", 0.1677, 0.1675, 0.5501], ["Si", 0.3336, 0.5004, 0.55], ["Si", 0.5, 0.8333, 0.5496], ["Si", 0.5002, 0.3336, 0.5499], ["Si", 0.6667, 0.6664, 0.5496], ["Si", 0.8335, 0.0002, 0.5491], ["Si", 0.6665, 0.1664, 0.5497], ["Si", 0.8336, 0.4992, 0.5501], ["Si", 0.0005, 0.8336, 0.5497], ["Si", 0.0001, 0.3334, 0.5497], ["C", 0.1667, 0.5, 0.5359], ["C", 0.3333, 0.8333, 0.5359], ["C", 0.1667, 1.0, 0.5359], ["C", 0.3333, 0.3333, 0.5359], ["C", 0.5, 0.6667, 0.5359], ["C", 0.5, 0.1667, 0.5359], ["C", 0.6667, 0.5, 0.5359], ["C", 0.8333, 0.8333, 0.5359], ["C", 0.6667, 1.0, 0.5359], ["C", 0.8333, 0.3333, 0.5359], ["C", 0.0, 0.6667, 0.5359], ["C", 0.0, 0.1667, 0.5359], ["Si", 0.1667, 0.5, 0.4941], ["Si", 0.3333, 0.8333, 0.4941], ["Si", 0.1667, 1.0, 0.4941], ["Si", 0.3333, 0.3333, 0.4941], ["Si", 0.5, 0.6667, 0.4941], ["Si", 0.5, 0.1667, 0.4941], ["Si", 0.6667, 0.5, 0.4941], ["Si", 0.8333, 0.8333, 0.4941], ["Si", 0.6667, 1.0, 0.4941], ["Si", 0.8333, 0.3333, 0.4941], ["Si", 0.0, 0.6667, 0.4941], ["Si", 0.0, 0.1667, 0.4941], ["C", 0.1667, 0.6667, 0.4802], ["C", 0.3333, 0.0, 0.4802], ["C", 0.1667, 0.1667, 0.4802], ["C", 0.3333, 0.5, 0.4802], ["C", 0.5, 0.8333, 0.4802], ["C", 0.5, 0.3333, 0.4802], ["C", 0.6667, 0.6667, 0.4802], ["C", 0.8333, 0.0, 0.4802], ["C", 0.6667, 0.1667, 0.4802], ["C", 0.8333, 0.5, 0.4802], ["C", 0.0, 0.8333, 0.4802], ["C", 0.0, 0.3333, 0.4802], ["Si", 0.1667, 0.6667, 0.4385], ["Si", 0.3333, 0.0, 0.4385], ["Si", 0.1667, 0.1667, 0.4385], ["Si", 0.3333, 0.5, 0.4385], ["Si", 0.5, 0.8333, 0.4385], ["Si", 0.5, 0.3333, 0.4385], ["Si", 0.6667, 0.6667, 0.4385], ["Si", 0.8333, 0.0, 0.4385], ["Si", 0.6667, 0.1667, 0.4385], ["Si", 0.8333, 0.5, 0.4385], ["Si", 0.0, 0.8333, 0.4385], ["Si", 0.0, 0.3333, 0.4385], ["C", 1.0, 0.5, 0.4247], ["C", 0.1667, 0.8333, 0.4247], ["C", 0.0, 0.0, 0.4247], ["C", 0.1667, 0.3333, 0.4247], ["C", 0.3333, 0.6667, 0.4247], ["C", 0.3333, 0.1667, 0.4247], ["C", 0.5, 0.5, 0.4247], ["C", 0.6667, 0.8333, 0.4247], ["C", 0.5, 1.0, 0.4247], ["C", 0.6667, 0.3333, 0.4247], ["C", 0.8333, 0.6667, 0.4247], ["C", 0.8333, 0.1667, 0.4247], ["Si", 1.0, 0.5, 0.3829], ["Si", 0.1667, 0.8333, 0.3829], ["Si", 0.0, 0.0, 0.3829], ["Si", 0.1667, 0.3333, 0.3829], ["Si", 0.3333, 0.6667, 0.3829], ["Si", 0.3333, 0.1667, 0.3829], ["Si", 0.5, 0.5, 0.3829], ["Si", 0.6667, 0.8333, 0.3829], ["Si", 0.5, 1.0, 0.3829], ["Si", 0.6667, 0.3333, 0.3829], ["Si", 0.8333, 0.6667, 0.3829], ["Si", 0.8333, 0.1667, 0.3829], ["C", 0.1667, 0.6667, 0.3689], ["C", 0.3333, 0.0, 0.3689], ["C", 0.1667, 0.1667, 0.3689], ["C", 0.3333, 0.5, 0.3689], ["C", 0.5, 0.8333, 0.3689], ["C", 0.5, 0.3333, 0.3689], ["C", 0.6667, 0.6667, 0.3689], ["C", 0.8333, 0.0, 0.3689], ["C", 0.6667, 0.1667, 0.3689], ["C", 0.8333, 0.5, 0.3689], ["C", 0.0, 0.8333, 0.3689], ["C", 0.0, 0.3333, 0.3689], ["H", 0.1667, 0.6667, 0.3453], ["H", 0.3333, 0.0, 0.3453], ["H", 0.1667, 0.1667, 0.3453], ["H", 0.3333, 0.5, 0.3453], ["H", 0.5, 0.8333, 0.3453], ["H", 0.5, 0.3333, 0.3453], ["H", 0.6667, 0.6667, 0.3453], ["H", 0.8333, 0.0, 0.3453], ["H", 0.6667, 0.1667, 0.3453], ["H", 0.8333, 0.5, 0.3453], ["H", 0.0, 0.8333, 0.3453], ["H", 0.0, 0.3333, 0.3453], ["Si", 0.9956, 0.4959, 0.0001], ["Si", 0.164, 0.8327, 0.0003], ["Si", 0.9996, 1.0, 0.0007], ["Si", 0.1609, 0.331, 0.0016], ["Si", 0.33, 0.6677, 0.9983], ["Si", 0.3338, 0.1657, 0.9999], ["Si", 0.4917, 0.4923, 0.9979], ["Si", 0.665, 0.8359, 0.9993], ["Si", 0.4974, 0.0, 0.0017], ["Si", 0.665, 0.3308, 0.0011], ["Si", 0.8349, 0.6695, 0.9983], ["Si", 0.8277, 0.1634, 0.002], ["C", 0.1631, 0.6645, 0.0129], ["C", 0.3304, 0.9987, 0.014], ["C", 0.1669, 0.1665, 0.0139], ["C", 0.3306, 0.5003, 0.0128], ["C", 0.4973, 0.8317, 0.0138], ["C", 0.4989, 0.3326, 0.0137], ["C", 0.6627, 0.6642, 0.0107], ["C", 0.8326, 0.999, 0.0142], ["C", 0.6634, 0.1656, 0.0156], ["C", 0.8316, 0.5014, 0.0132], ["C", 0.998, 0.8328, 0.0145], ["C", 0.9954, 0.3313, 0.0148], ["Si", 0.1659, 0.666, 0.0551], ["Si", 0.3326, 0.9998, 0.0557], ["Si", 0.1669, 0.1663, 0.0556], ["Si", 0.3334, 0.5006, 0.055], ["Si", 0.4993, 0.8325, 0.0554], ["Si", 0.4998, 0.3333, 0.0554], ["Si", 0.6657, 0.6659, 0.0544], ["Si", 0.8332, 0.9997, 0.0557], ["Si", 0.666, 0.1665, 0.0563], ["Si", 0.8333, 0.5008, 0.0553], ["Si", 0.9994, 0.8329, 0.0557], ["Si", 0.9989, 0.333, 0.056], ["C", 0.1667, 0.5, 0.0694], ["C", 0.3333, 0.8333, 0.0694], ["C", 0.1667, 1.0, 0.0694], ["C", 0.3333, 0.3333, 0.0694], ["C", 0.5, 0.6667, 0.0694], ["C", 0.5, 0.1667, 0.0694], ["C", 0.6667, 0.5, 0.0694], ["C", 0.8333, 0.8333, 0.0694], ["C", 0.6667, 1.0, 0.0694], ["C", 0.8333, 0.3333, 0.0694], ["C", 0.0, 0.6667, 0.0694], ["C", 0.0, 0.1667, 0.0694], ["Si", 0.1667, 0.5, 0.1112], ["Si", 0.3333, 0.8333, 0.1112], ["Si", 0.1667, 1.0, 0.1112], ["Si", 0.3333, 0.3333, 0.1112], ["Si", 0.5, 0.6667, 0.1112], ["Si", 0.5, 0.1667, 0.1112], ["Si", 0.6667, 0.5, 0.1112], ["Si", 0.8333, 0.8333, 0.1112], ["Si", 0.6667, 1.0, 0.1112], ["Si", 0.8333, 0.3333, 0.1112], ["Si", 0.0, 0.6667, 0.1112], ["Si", 0.0, 0.1667, 0.1112], ["C", 0.1667, 0.6667, 0.1252], ["C", 0.3333, 0.0, 0.1252], ["C", 0.1667, 0.1667, 0.1252], ["C", 0.3333, 0.5, 0.1252], ["C", 0.5, 0.8333, 0.1252], ["C", 0.5, 0.3333, 0.1252], ["C", 0.6667, 0.6667, 0.1252], ["C", 0.8333, 0.0, 0.1252], ["C", 0.6667, 0.1667, 0.1252], ["C", 0.8333, 0.5, 0.1252], ["C", 0.0, 0.8333, 0.1252], ["C", 0.0, 0.3333, 0.1252], ["Si", 0.1667, 0.6667, 0.1669], ["Si", 0.3333, 0.0, 0.1669], ["Si", 0.1667, 0.1667, 0.1669], ["Si", 0.3333, 0.5, 0.1669], ["Si", 0.5, 0.8333, 0.1669], ["Si", 0.5, 0.3333, 0.1669], ["Si", 0.6667, 0.6667, 0.1669], ["Si", 0.8333, 0.0, 0.1669], ["Si", 0.6667, 0.1667, 0.1669], ["Si", 0.8333, 0.5, 0.1669], ["Si", 0.0, 0.8333, 0.1669], ["Si", 0.0, 0.3333, 0.1669], ["C", 1.0, 0.5, 0.1806], ["C", 0.1667, 0.8333, 0.1806], ["C", 0.0, 0.0, 0.1806], ["C", 0.1667, 0.3333, 0.1806], ["C", 0.3333, 0.6667, 0.1806], ["C", 0.3333, 0.1667, 0.1806], ["C", 0.5, 0.5, 0.1806], ["C", 0.6667, 0.8333, 0.1806], ["C", 0.5, 1.0, 0.1806], ["C", 0.6667, 0.3333, 0.1806], ["C", 0.8333, 0.6667, 0.1806], ["C", 0.8333, 0.1667, 0.1806], ["Si", 1.0, 0.5, 0.2225], ["Si", 0.1667, 0.8333, 0.2225], ["Si", 0.0, 0.0, 0.2225], ["Si", 0.1667, 0.3333, 0.2225], ["Si", 0.3333, 0.6667, 0.2225], ["Si", 0.3333, 0.1667, 0.2225], ["Si", 0.5, 0.5, 0.2225], ["Si", 0.6667, 0.8333, 0.2225], ["Si", 0.5, 1.0, 0.2225], ["Si", 0.6667, 0.3333, 0.2225], ["Si", 0.8333, 0.6667, 0.2225], ["Si", 0.8333, 0.1667, 0.2225], ["C", 0.1667, 0.6667, 0.2364], ["C", 0.3333, 0.0, 0.2364], ["C", 0.1667, 0.1667, 0.2364], ["C", 0.3333, 0.5, 0.2364], ["C", 0.5, 0.8333, 0.2364], ["C", 0.5, 0.3333, 0.2364], ["C", 0.6667, 0.6667, 0.2364], ["C", 0.8333, 0.0, 0.2364], ["C", 0.6667, 0.1667, 0.2364], ["C", 0.8333, 0.5, 0.2364], ["C", 0.0, 0.8333, 0.2364], ["C", 0.0, 0.3333, 0.2364], ["H", 0.1667, 0.6667, 0.26], ["H", 0.3333, 0.0, 0.26], ["H", 0.1667, 0.1667, 0.26], ["H", 0.3333, 0.5, 0.26], ["H", 0.5, 0.8333, 0.26], ["H", 0.5, 0.3333, 0.26], ["H", 0.6667, 0.6667, 0.26], ["H", 0.8333, 0.0, 0.26], ["H", 0.6667, 0.1667, 0.26], ["H", 0.8333, 0.5, 0.26], ["H", 0.0, 0.8333, 0.26], ["H", 0.0, 0.3333, 0.26], ["O", 0.928, 0.5808, 0.6895], ["O", 0.149, 0.6911, 0.907], ["Ge", 0.0697, 0.3487, 0.8476], ["Ta", 0.8983, 0.1876, 0.7782], ["O", 0.7425, 0.3557, 0.8014], ["Ge", 0.6683, 0.2238, 0.8305], ["O", 0.4171, 0.519, 0.8103], ["O", 0.8725, 0.6237, 0.8714], ["O", 0.2507, 0.1499, 0.7328], ["O", 0.5724, 0.5753, 0.8718], ["O", 0.8422, 0.982, 0.7908], ["Ta", 0.9456, 0.4823, 0.7242], ["O", 0.2609, 0.8945, 0.7969], ["O", 0.833, 0.1557, 0.6409], ["O", 0.9309, 0.3517, 0.755], ["O", 0.976, 0.47, 0.9636], ["O", 0.1696, 0.3535, 0.6417], ["O", 0.3587, 0.1704, 0.6418], ["O", 0.3467, 0.1665, 0.9637], ["Ta", 0.8143, 0.7853, 0.7839], ["O", 0.3604, 0.0073, 0.6876], ["O", 0.9658, 0.2883, 0.9165], ["O", 0.6935, 0.1203, 0.9174], ["O", 0.2383, 0.1334, 0.8023], ["O", 0.219, 0.2255, 0.9187], ["Ge", 0.8342, 0.0025, 0.6538], ["O", 0.2596, 0.1231, 0.8657], ["Ge", 0.6744, 0.0384, 0.7112], ["Ta", 0.0632, 0.0259, 0.8815], ["Ta", 0.2795, 0.0306, 0.8313], ["O", 0.0038, 0.9925, 0.9645], ["O", 0.4785, 0.1004, 0.8317], ["O", 0.838, 0.6674, 0.6404], ["Ge", 0.4101, 0.6037, 0.7778], ["O", 0.9654, 0.85, 0.6871], ["O", 0.9999, 0.925, 0.8488], ["O", 0.8827, 0.9969, 0.9034], ["Ta", 0.3709, 0.8493, 0.6737], ["Ta", 0.6725, 0.4717, 0.8827], ["O", 0.0503, 0.8834, 0.9103], ["O", 0.0629, 0.6166, 0.8231], ["O", 0.253, 0.4084, 0.8537], ["Ta", 0.4256, 0.5879, 0.8505], ["O", 0.5155, 0.512, 0.6411], ["Ge", 0.1347, 0.3254, 0.9287], ["Ge", 0.0137, 0.8486, 0.9475], ["O", 0.7002, 0.0977, 0.806], ["O", 0.691, 0.9523, 0.8574], ["Ta", 0.5066, 0.1968, 0.6703], ["O", 0.7179, 0.7621, 0.8217], ["Ta", 0.2692, 0.2455, 0.7647], ["O", 0.149, 0.8166, 0.6437], ["O", 0.6482, 0.6557, 0.6965], ["O", 0.5201, 0.8741, 0.6997], ["Ta", 0.3167, 0.6877, 0.9189], ["Ta", 0.1733, 0.4951, 0.6694], ["Ge", 0.8079, 0.81, 0.7058], ["O", 0.8053, 0.1559, 0.9658], ["Ta", 0.6627, 0.4052, 0.77], ["O", 0.5057, 0.3506, 0.6902], ["Ge", 0.9812, 0.7219, 0.6652], ["O", 0.3219, 0.6777, 0.9624], ["O", 0.4747, 0.2751, 0.7702], ["O", 0.357, 0.6759, 0.8771], ["O", 0.2742, 0.4933, 0.9183], ["O", 0.8583, 0.69, 0.9617], ["O", 0.4905, 0.9928, 0.6414], ["O", 0.3429, 0.5058, 0.6875], ["O", 0.7897, 0.4212, 0.9095], ["O", 0.9964, 0.3028, 0.8124], ["O", 0.7881, 0.2349, 0.8583], ["Ge", 0.3946, 0.3078, 0.9385], ["O", 0.0045, 0.181, 0.8663], ["O", 0.4682, 0.4646, 0.9617], ["O", 0.2648, 0.6393, 0.7778], ["O", 0.2168, 0.683, 0.6896], ["O", 0.742, 0.0756, 0.7456], ["O", 0.5187, 0.3538, 0.9105], ["O", 0.5005, 0.0051, 0.9657], ["O", 0.6768, 0.5823, 0.7753], ["O", 0.5729, 0.7746, 0.7754], ["O", 0.3366, 0.6835, 0.6418], ["O", 0.99, 0.0077, 0.6405], ["O", 0.0364, 0.3982, 0.6987], ["O", 0.6545, 0.1697, 0.6924], ["Ta", 0.135, 0.7078, 0.7877], ["Ta", 0.0634, 0.6608, 0.8671], ["O", 0.6806, 0.8473, 0.6403], ["O", 0.0339, 0.5082, 0.6414], ["O", 0.047, 0.6434, 0.7472], ["O", 0.157, 0.8371, 0.9641], ["O", 0.6299, 0.3541, 0.8517], ["Ta", 0.6447, 0.8922, 0.8159], ["Ge", 0.6204, 0.9742, 0.9451], ["Ge", 0.5023, 0.5082, 0.6793], ["O", 0.5059, 0.8515, 0.9179], ["O", 0.6512, 0.3107, 0.6414], ["O", 0.8363, 0.8346, 0.7423], ["O", 0.0465, 0.4735, 0.8679], ["O", 0.9712, 0.7641, 0.7894], ["Ta", 0.8232, 0.3276, 0.9399], ["O", 0.6686, 0.8573, 0.9633], ["O", 0.6775, 0.3259, 0.9649], ["O", 0.0656, 0.1991, 0.7649], ["Ta", 0.8024, 0.0955, 0.8844], ["O", 0.8043, 0.9808, 0.6927], ["O", 0.1418, 0.3191, 0.9664], ["O", 0.4579, 0.7638, 0.8278], ["O", 0.7452, 0.4156, 0.7326], ["O", 0.2015, 0.8492, 0.8547], ["O", 0.3576, 0.453, 0.754]]}, "definitions": "The barrier for holes is the channel's valence edge less the insulator's, and that for electrons is the insulator's conduction edge less the channel's. By our own rule, the glass's valence edge passes over one filled level for every 20 anions, which in oxides usually puts it 0.2 to 0.7 eV under the highest, and with nitrogen can put it further. Its conduction edge passes over up to as many empty levels that are spread over fewer than ten atoms.", "run_times": ["r²SCAN and HSE06 on the channel's crystal (8 atoms): 8 s on 16 vCPUs (Intel Xeon).", "melt, quench and vibrations of the glass with PET-MAD, 6 runs (99 atoms): 1,919 to 2,270 s each on 4 vCPUs (AMD EPYC).", "r²SCAN relaxation of the glass in the DFT code, 6 runs (99 atoms): 188 to 647 s each on 16 vCPUs (AMD EPYC, Intel Xeon).", "levels of the glass in the DFT code, once with HSE06 and twice with dielectric-dependent PBE0, 6 runs (99 atoms): 262 to 554 s each on 16 vCPUs (AMD EPYC, Intel Xeon).", "melt and quench of the insulator on the channel with PET-MAD, 10 runs (279 atoms): 1,323 to 2,116 s each on 16 vCPUs (AMD EPYC).", "r²SCAN relaxation of the stack in the DFT code, 10 runs (375 atoms): 191 to 733 s each on 16 vCPUs (AMD EPYC, Intel Xeon)."]}